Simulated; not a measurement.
{"formula": "MgAl2O4", "space_group": "Pnma", "property": "refractive index and optical absorption", "method": {"name": "r²SCAN by independent particles, moved to HSE06's gap, without excitons, local fields, phonons or spin–orbit coupling", "program": "dft", "known_error": "In our tests on 54 crystals with direct gaps over 1.2 eV, it missed the refractive index measured below the gap by 3% on average, while Abbe numbers were about a quarter too high, and absorption near the edge was often only half the measured."}, "notes": ["The onsets share the error of HSE06's gap. In our tests on 19 crystals other than halides to which it gave over 6 eV, HSE06 missed the measured gap, mostly an edge of absorption, by 0.65 eV on average, and was usually too narrow.", "The remaining notes are on the crystal's structure and ground state.", "The measured crystal that matches it was made under high pressure, and may be only metastable at normal pressure.", "A real form can lie above another if it is made at high pressure or temperature. DFT can also misrank two forms, as r²SCAN puts rutile above anatase, and hcp Co above bcc.", "The gap in r²SCAN is typically 20 to 30% too narrow, by our tests."], "values": {"refractive_index_at_long_wavelengths": 1.72, "electronic_permittivity": 2.95, "refractive_index_at_589_nm": 1.73, "birefringence_at_long_wavelengths": 0.008, "birefringence_at_589_nm": 0.008, "abbe_number": 84, "onset_of_direct_absorption_at_1_per_μm_eV": 7.26, "onset_above_band_gap_eV": 0.12, "onset_of_direct_absorption_at_10_per_μm_eV": 7.89, "direct_absorption_at_589_nm_per_μm": 0, "efficiency_of_an_ideal_solar_cell_0.5_μm_thick_by_direct_absorption_percent": 0.0}, "measured": ["Measured on MgAl2O4 (Fd-3m): electronic permittivity 2.96 (square of refractive index).", "Measured on MgAl2O4 (Fd-3m): electronic permittivity 2.95 (square of refractive index, labelled sodium D line).", "Measured on MgAl2O4 (Fd-3m): electronic permittivity 3 (square of refractive index).", "Measured on MgAl2O4 (spinel, Fd-3m): refractive index 1.72 (visible light).", "Measured on MgAl2O4 (spinel, Fd-3m): refractive index 1.718 (at 589 nm, red gem spinel).", "Measured on MgAl2O4 (cubic spinel, Fd-3m): refractive index 1.72 (ceramic)."], "structure": {"cell": {"a": 8.661, "b": 2.784, "c": 9.932}, "sites": [["Mg", "4c", 0.2451, 0.25, 0.1524], ["Al", "4c", 0.0585, 0.25, 0.3834], ["Al", "4c", 0.0868, 0.25, 0.8967], ["O", "4c", 0.0883, 0.25, 0.5706], ["O", "4c", 0.2992, 0.25, 0.8315], ["O", "4c", 0.3799, 0.25, 0.5292], ["O", "4c", 0.4638, 0.25, 0.2838]], "relaxed_in": "r²SCAN", "starting_structure": "a measured one from the Crystallography Open Database"}, "ground_state": {"method": "r²SCAN", "program": "dft", "energy_above_hull_meV_per_atom": 90, "magnetic_order": "none"}, "notes_on_the_results": {"notes": ["Every transition is moved up by 0.90 eV, which makes the least direct gap 7.14 eV, as in HSE06. That is also its band gap.", "The transition across r²SCAN's least direct gap, at Γ, is allowed: its Kane energy 2|p|²/m is 1.7 eV, as a mean over polarisations (5.0 along a, 0.00 along b and 0.00 along c). Another strong transition lies only 0.12 eV higher, and isn't counted.", "Some polarisation reaches 1 per μm at 7.17 eV, and at 7.49 eV all of them do, a spread of 0.32 eV. By axis, it is first reached at 7.17 eV along a, 7.49 eV along b and 7.31 eV along c.", "The remaining notes are on the crystal's structure and ground state.", "The crystal lies 90 meV per atom above another structure of this formula, a measured one (COD 9005807) in space group Fd-3m."]}, "run_times": {"this_property": ["HSE06 single point (28 atoms, 24 k-points): 37 s on 16 vCPUs (AMD EPYC).", "r²SCAN single point with independent-particle optics, 2 runs (28 atoms, 84 k-points): 14 s (1 k-point for the optics, 47 empty bands) and 3.4 min (66 empty bands) on 4 vCPUs (AMD EPYC).", "Together these used 24 vCPU-minutes."]}}